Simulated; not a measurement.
{"formula": "BaGa4Se7", "space_group": "Pc", "property": "the band gap in LAK, TASK, mTASK or HLE17, semilocal stand-ins for a hybrid", "method": {"name": "a meta-GGA made for gaps, starting from the crystal as relaxed in r²SCAN+rVV10", "program": "VASP 6.6.1", "settings": {"functional": "LAK"}, "run_in": "LAK", "in_general": "Each meta-GGA is self-consistent on the ground state's structure and magnetic order, without spin–orbit coupling. Against measured gaps, our mean signed errors for s–p semiconductors and for insulators over 4.5 eV were: TASK +0.1 and −0.5 eV, mTASK +0.4 and +0.5, LAK −0.2 and −2.4, HLE17 −0.3 and −1.7, and r²SCAN −0.6 and −2.5. All were low for oxides with empty d shells, and TASK averaged −0.7 in oxides and fluorides. VASP gives the levels, and our own scripts find the band edges. Any check in GPAW calls Libxc through a wrapper of our own for LAK and HLE17, and makes some of its PAW files afresh."}, "structure": {"cell": {"a": 7.648, "b": 6.523, "c": 14.711, "beta": 121.09}, "sites": [["Ba", "2a", 0, 0.1457, 0], ["Ga", "2a", 0.0737, 0.3431, 0.3194], ["Ga", "2a", 0.3287, 0.1359, 0.8219], ["Ga", "2a", 0.558, 0.3351, 0.3059], ["Ga", "2a", 0.5669, 0.4896, 0.0471], ["Se", "2a", 0.2387, 0.3928, 0.5048], ["Se", "2a", 0.2366, 0.481, 0.7373], ["Se", "2a", 0.4673, 0.0097, 0.2231], ["Se", "2a", 0.5622, 0.1339, 0.0082], ["Se", "2a", 0.7492, 0.4696, 0.7429], ["Se", "2a", 0.7826, 0.3514, 0.4929], ["Se", "2a", 0.9968, 0.0041, 0.7672]], "relaxed_in": "r²SCAN+rVV10", "starting_structure": "a measured one from the Crystallography Open Database"}, "values": {"band_gap_in_LAK_in_eV": 2.51, "excess_of_the_least_direct_gap_over_the_band_gap_in_LAK_in_eV": 0}, "notes_on_the_results": {"notes": ["Band gap in LAK, by VASP, on the structure that r²SCAN+rVV10 gave: 2.51 eV, direct, at Γ.", "Band gap in r²SCAN+rVV10 itself, by our DFT code in the ground state: 2.12 eV, direct, at Γ."]}, "run_times": {"this_calculation": ["VASP, LAK ground state and band-edge search (24 atoms, 18 k-points): 23 min on 16 vCPUs (AMD EPYC)."]}}